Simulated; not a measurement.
{"formula": "PrNdCu2O2S2", "space_group": "P4mm", "property": "Bader charges", "method": {"name": "r²SCAN, with Bader's analysis of the density", "program": "our DFT code", "known_error": "In our tests on ten compounds of lanthanides with 4f in the core, our DFT code's charge on the lanthanide was 0.03 to 0.08 e higher than VASP's, and no other element's differed by more."}, "notes": ["A Bader charge is not an oxidation state: in a salt it's usually smaller, and in an alloy it also counts how the atoms share the space.", "Our own script averages the atoms' charges, and gives any maximum of the density on a bond between two like atoms of a non-metal or metalloid to those atoms.", "The remaining notes are on the crystal's structure and ground state.", "Pr and Nd are calculated as trivalent, with their 4f electrons held in the core, so those moments and levels are left out. Their PAW files are pslibrary's, regenerated with an added f projector that was set by agreement with VASP.", "Pr's filled 4f level can really lie above the anions' bands, and narrow the gap greatly.", "r²SCAN puts Cu's and Ag's filled d levels too high, so such a compound's gap is typically 0.6 to 1.1 eV too narrow, and can close."], "structure": {"cell": {"a": 3.943, "c": 8.472}, "sites": [["Pr", "1a", 0, 0, 0], ["Nd", "1b", 0.5, 0.5, 0.2931], ["Cu", "2c", 0.5, 0, 0.6457], ["O", "2c", 0.5, 0, 0.1491], ["S", "1a", 0, 0, 0.4846], ["S", "1b", 0.5, 0.5, 0.8092]], "relaxed_in": "r²SCAN", "starting_structure": "a calculated one from the Open Quantum Materials Database"}, "values": {"mean_charges_e": {"Pr": 2.11, "Nd": 2.11, "Cu": 0.43, "O": -1.38, "S": -1.16}, "mean_basin_volumes_Å3": {"Pr": 17.8, "Nd": 17.2, "Cu": 12.7, "O": 12.8, "S": 22.9}}, "ground_state": {"method": "r²SCAN", "program": "our DFT code", "energy_above_hull_meV_per_atom": 8, "magnetic_order_without_4f_moments": "none"}, "run_times": {"this_property": ["Our DFT code, r²SCAN single point with Bader charges (8 atoms, 294 k-points): 21 s on 4 vCPUs (Intel Xeon)."]}}